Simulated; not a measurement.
{"formula": "CoInSn3", "space_group": "C2/m", "property": "plasma frequency and Fermi velocity", "method": {"name": "r²SCAN", "program": "The DFT code and BoltzTraP2 26.3.1", "known_error": "In our tests on 28 metals, its plasma frequencies missed the measured ones by 13% in the median and were mostly too high, most of all in the magnets Fe and FeSn, at 1.7 and 2.6 times the measured."}, "notes": ["BoltzTraP2 interpolated the bands from 690 irreducible k-points. The sums over the Fermi surface are at 300 K, without spin–orbit coupling. The plasma frequency is Drude's, unscreened. All electrons are taken to have one mean free path λ, which isn't calculated. Correlations that make electrons heavier are left out.", "The remaining notes are on the crystal's structure and ground state.", "r²SCAN puts the magnetic metals Cr, Fe and Co too low in energy beside many of their compounds, so one that has been made can seem unstable, most of all where that element is among its competing phases. r²SCAN puts grey tin, the reference for Sn, about 0.1 eV per atom too far below white tin, the metal (against the real difference in Mehl et al., arXiv:2010.07168). So a metal's formation energy can be about 0.1 eV too high for each Sn atom, as our fit to measured intermetallics also finds, with a wide scatter. That changes its energy above the hull only where elemental Sn is a competing phase."], "structure": {"cell": {"a": 10.523, "b": 8.216, "c": 6.549, "beta": 128.05}, "sites": [["Co", "4i", 0.2416, 0, 0.3735], ["In", "4i", 0.448, 0, 0.2358], ["Sn", "4i", 0.061, 0, 0.8426], ["Sn", "8j", 0.2364, 0.3045, 0.2707]], "relaxed_in": "r²SCAN", "starting_structure": "a calculated one from the Alexandria database"}, "values": {"plasma_frequency_eV": 3.84, "rms_fermi_velocity_1e5_m_per_s": 5.47, "resistivity_times_mean_free_path_1e-16_ohm_m2": 19.6, "lowest_plasma_frequency_eV": 3.71, "highest_plasma_frequency_eV": 3.92, "resistivity_times_mean_free_path_along_best_axis_1e-16_ohm_m2": 18.7, "resistivity_times_mean_free_path_along_worst_axis_1e-16_ohm_m2": 21.0}, "ground_state": {"method": "r²SCAN", "program": "dft", "energy_above_hull_meV_per_atom": 130, "magnetic_order": "none"}, "notes_on_the_results": {"notes": ["The plasma frequency is 3.92 eV at 10° from a, 3.89 along b and 3.71 at 10° from the normal to the ab plane, with a root mean square of 3.84. On their own k-mesh, these sums have 0.42 states per eV and atom at the Fermi level.", "The resistivity times λ is 18.7 × 10⁻¹⁶ Ω m² along b, 19.1 along a and 21.0 normal to the ab plane, with a harmonic mean of 19.6."]}, "run_times": {"this_property": ["r²SCAN single point with band energies, 5 runs (10 atoms, 192 k-points): from 11 s (bands at 93 k-points) to 26 s (bands at 690 k-points) on 16 vCPUs (AMD EPYC), summing to 97 s.", "BoltzTraP2, band interpolation and Boltzmann transport, 3 runs (10 atoms, 6 bands): from 5 s (93 irreducible k-points) to 7 s (690 irreducible k-points) on 4 vCPUs (Intel Xeon), summing to 18 s.", "Together these used 27 vCPU-minutes."]}}